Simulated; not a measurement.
{"formula": "Sc2PdSn", "space_group": "P2_1/m", "property": "electric field gradients and quadrupole couplings", "method": {"name": "r²SCAN", "program": "our DFT code", "known_error": "In our tests on 74 crystals, 83 quadrupole couplings of various elements lay typically 10% from the measured ones, and within 25% four times in five, though small ones can be far off."}, "notes": ["The gradients are for atoms at rest. Vzz is the tensor's principal value of largest size. A coupling is the size of eQVzz/h, for the isotope's tabulated quadrupole moment Q (Stone, IAEA, INDC(NDS)-0833, 2021). A site's number counts its element's sites in the structure's order.", "Spin–orbit coupling is left out, which can move the gradients at and beside Sn. In our tests it moved some heavy elements' by next to nothing, and Bi's in Bi₂Se₃ by over half.", "The gradient at Pd is what is left of large parts that cancel. In our repeats of gradients over 0.3 × 10²¹ V/m² that passed our other checks, our DFT code's and VASP's sizes differed by over a quarter at 3 of 36 sites of Pd and 12 of 55 of Pt."], "caution": "Some of these results are doubtful; see the notes after them.", "values": {"sites": {"Sc1": {"Vzz_1e21_V_per_m2": 1.83, "asymmetry": 0.05, "Vzz_axis": "along c", "isotope": "45Sc", "quadrupole_coupling_size_MHz": 9.73, "highest_NQR_line_MHz": 2.08}, "Sc2": {"Vzz_1e21_V_per_m2": -0.76, "asymmetry": 0.12, "Vzz_axis": "at 26° to its shortest bond (to Pd)", "isotope": "45Sc", "quadrupole_coupling_size_MHz": 4.06, "highest_NQR_line_MHz": 0.869}, "Pd": {"Vzz_1e21_V_per_m2": 4.8, "asymmetry": 0.17, "isotope": "105Pd", "quadrupole_coupling_size_MHz": 76.6, "highest_NQR_line_MHz": 22.8}, "Sn": {"Vzz_1e21_V_per_m2": 9.89, "asymmetry": 0.07}}}, "structure": {"cell": {"a": 5.715, "b": 4.438, "c": 7.113, "beta": 111.69}, "sites": [["Sc", "2e", 0.172, 0.25, 0.4365], ["Sc", "2e", 0.2506, 0.25, 0.9202], ["Pd", "2e", 0.6442, 0.25, 0.3132], ["Sn", "2e", 0.6933, 0.25, 0.7755]], "relaxed_in": "r²SCAN", "starting_structure": "a guess, made by putting other elements into a known structure and scaling its cell"}, "ground_state": {"method": "r²SCAN", "program": "our DFT code", "energy_above_hull_meV_per_atom": 28, "magnetic_order": "none"}, "notes_on_the_results": {"notes": ["At Pd and Sn, a coarser mesh of k-points may change the gradient by up to a quarter, or by 0.04 × 10²¹ V/m² where it is small."]}, "run_times": {"this_property": ["Our DFT code, r²SCAN single point with electric field gradients, 2 runs (8 atoms): 18 s (1,080 k-points) and 29 s (2,288 k-points) on 16 vCPUs (AMD EPYC)."]}}